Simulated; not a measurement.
{"formula": "BiMn2O5", "space_group": "Pbam", "property": "infrared spectrum", "method": {"name": "r²SCAN+U (U = 1.7 eV on Mn), from the harmonic vibrations at Γ and the Born charges, with those charges from Berry phases, and with the electronic permittivity in HSE06", "program": "dft", "known_error": "In our tests of r²SCAN on 200 measured infrared and Raman lines of 41 crystals, half of the frequencies were within 1.6% and nine in ten within 7%, soft ones worst, but no intensity was compared with a measurement; none of those tests was on a magnet."}, "notes": ["By symmetry, the optical modes are 13Ag + 13B1g + 11B2g + 11B3g, seen in Raman spectra alone; 8B1u + 14B2u + 14B3u, seen in infrared spectra alone; and 9Au, seen in neither.", "Only a few kinds of bond are examined in naming a mode's motion, so it may also stretch others.", "The magnetic order has less symmetry than the atoms, and the modes are averaged over its domains, so any splitting that it causes is left out.", "The lines are at their harmonic, transverse frequencies. Stability away from Γ wasn't calculated. Intensities are areas, averaged over directions and for a mole of the formula as it's written. A relative one has the largest as 100, and is null where symmetry forbids the line. Brackets give the direction of the field that is absorbed. Only the main shares of the kinetic energy are given.", "The values leave out spin–orbit coupling.", "The remaining notes are on the crystal's structure and ground state.", "In our tests on oxides, the gap in r²SCAN with a U missed measured ones by 0.5 eV on average, and was about as often too wide as too narrow.", "r²SCAN+U can choose the wrong magnetic order, or give one to a crystal that really has none."], "caution": "Some of these results are doubtful; see the notes after them.", "values": {"infrared_active_lines": 36, "strongest_line_cm-1": 399, "its_intensity_km_per_mol": 1804, "total_intensity_km_per_mol": 8355, "highest_polar_longitudinal_frequency_cm-1": 705, "lines": [{"frequency_cm-1": 67, "symmetry": "B2u (∥ b)", "relative_intensity": 2, "raman_active": false, "kinetic_energy": "Bi 62%, O 20%, Mn 18%"}, {"frequency_cm-1": 78, "symmetry": "B3g", "relative_intensity": null, "raman_active": true, "kinetic_energy": "Bi 98%"}, {"frequency_cm-1": 79, "symmetry": "B2g", "relative_intensity": null, "raman_active": true, "kinetic_energy": "Bi 95%"}, {"frequency_cm-1": 79, "symmetry": "B3u (∥ a)", "relative_intensity": 5, "raman_active": false, "kinetic_energy": "Bi 75%, Mn 17%"}, {"frequency_cm-1": 86, "symmetry": "Ag", "relative_intensity": null, "raman_active": true, "kinetic_energy": "Bi 99%"}, {"frequency_cm-1": 95, "symmetry": "B2u (∥ b)", "relative_intensity": 10, "raman_active": false, "kinetic_energy": "Bi 52%, Mn 29%, O 19%"}, {"frequency_cm-1": 95, "symmetry": "Au", "relative_intensity": null, "raman_active": false, "kinetic_energy": "Bi 93%"}, {"frequency_cm-1": 97, "symmetry": "Ag", "relative_intensity": null, "raman_active": true, "kinetic_energy": "Bi 95%"}, {"frequency_cm-1": 120, "symmetry": "B1g", "relative_intensity": null, "raman_active": true, "kinetic_energy": "Bi 89%"}, {"frequency_cm-1": 126, "symmetry": "B3u (∥ a)", "relative_intensity": 9, "raman_active": false, "kinetic_energy": "Bi 63%, Mn 22%"}, {"frequency_cm-1": 130, "symmetry": "B3u (∥ a)", "relative_intensity": 0, "raman_active": false, "kinetic_energy": "Mn 61%, O 37%"}, {"frequency_cm-1": 133, "symmetry": "Au", "relative_intensity": null, "raman_active": false, "kinetic_energy": "Mn 58%, O 37%"}, {"frequency_cm-1": 134, "symmetry": "B1u (∥ c)", "relative_intensity": 5, "raman_active": false, "kinetic_energy": "Mn 39%, Bi 35%, O 26%"}, {"frequency_cm-1": 135, "symmetry": "B1g", "relative_intensity": null, "raman_active": true, "kinetic_energy": "Bi 95%"}, {"frequency_cm-1": 142, "symmetry": "B3g", "relative_intensity": null, "raman_active": true, "kinetic_energy": "O 76%, Mn 23%"}, {"frequency_cm-1": 148, "symmetry": "B2u (∥ b)", "relative_intensity": 0, "raman_active": false, "kinetic_energy": "Mn 45%, O 33%, Bi 22%"}, {"frequency_cm-1": 189, "symmetry": "B2g", "relative_intensity": null, "raman_active": true, "kinetic_energy": "O 87%"}, {"frequency_cm-1": 193, "symmetry": "Ag", "relative_intensity": null, "raman_active": true, "kinetic_energy": "O 59%, Mn 39%"}, {"frequency_cm-1": 203, "symmetry": "B2g", "relative_intensity": null, "raman_active": true, "kinetic_energy": "O 54%, Mn 45%"}, {"frequency_cm-1": 203, "symmetry": "Au", "relative_intensity": null, "raman_active": false, "kinetic_energy": "O 50%, Mn 50%"}, {"frequency_cm-1": 207, "symmetry": "B3g", "relative_intensity": null, "raman_active": true, "kinetic_energy": "O 82%, Mn 18%"}, {"frequency_cm-1": 207, "symmetry": "B1g", "relative_intensity": null, "raman_active": true, "kinetic_energy": "Mn 76%, O 22%"}, {"frequency_cm-1": 211, "symmetry": "Ag", "relative_intensity": null, "raman_active": true, "kinetic_energy": "Mn 62%, O 37%"}, {"frequency_cm-1": 216, "symmetry": "B3u (∥ a)", "relative_intensity": 2, "raman_active": false, "kinetic_energy": "O 52%, Mn 48%"}, {"frequency_cm-1": 217, "symmetry": "B2u (∥ b)", "relative_intensity": 0, "raman_active": false, "kinetic_energy": "O 47%, Mn 46%"}, {"frequency_cm-1": 230, "symmetry": "B3u (∥ a)", "relative_intensity": 10, "raman_active": false, "kinetic_energy": "Mn 54%, O 41%"}, {"frequency_cm-1": 234, "symmetry": "B2u (∥ b)", "relative_intensity": 0, "raman_active": false, "kinetic_energy": "Mn 55%, O 44%"}, {"frequency_cm-1": 236, "symmetry": "B1u (∥ c)", "relative_intensity": 8, "raman_active": false, "kinetic_energy": "Mn 53%, O 35%"}, {"frequency_cm-1": 238, "symmetry": "B1g", "relative_intensity": null, "raman_active": true, "kinetic_energy": "O 73%, Mn 17%"}, {"frequency_cm-1": 246, "symmetry": "B3g", "relative_intensity": null, "raman_active": true, "kinetic_energy": "Mn 73%, O 27%"}, {"frequency_cm-1": 254, "symmetry": "B2g", "relative_intensity": null, "raman_active": true, "kinetic_energy": "Mn 65%, O 35%"}, {"frequency_cm-1": 254, "symmetry": "Au", "relative_intensity": null, "raman_active": false, "kinetic_energy": "O 79%, Mn 20%"}, {"frequency_cm-1": 274, "symmetry": "B1u (∥ c)", "relative_intensity": 0, "raman_active": false, "kinetic_energy": "O 92%"}, {"frequency_cm-1": 280, "symmetry": "B2u (∥ b)", "relative_intensity": 12, "raman_active": false, "kinetic_energy": "O 68%, Mn 31%"}, {"frequency_cm-1": 295, "symmetry": "B2g", "relative_intensity": null, "raman_active": true, "kinetic_energy": "Mn 63%, O 34%"}, {"frequency_cm-1": 297, "symmetry": "B3g", "relative_intensity": null, "raman_active": true, "kinetic_energy": "Mn 62%, O 37%"}, {"frequency_cm-1": 307, "symmetry": "B3u (∥ a)", "relative_intensity": 0, "raman_active": false, "kinetic_energy": "O 77%, Mn 22%"}, {"frequency_cm-1": 314, "symmetry": "B3u (∥ a)", "relative_intensity": 22, "raman_active": false, "kinetic_energy": "O 74%, Mn 26%"}, {"frequency_cm-1": 315, "symmetry": "B3g", "relative_intensity": null, "raman_active": true, "kinetic_energy": "Mn 63%, O 37%"}, {"frequency_cm-1": 328, "symmetry": "B1g", "relative_intensity": null, "raman_active": true, "kinetic_energy": "Mn 72%, O 27%"}, {"frequency_cm-1": 331, "symmetry": "B2u (∥ b)", "relative_intensity": 9, "raman_active": false, "kinetic_energy": "O 69%, Mn 30%"}, {"frequency_cm-1": 331, "symmetry": "Ag", "relative_intensity": null, "raman_active": true, "kinetic_energy": "Mn 59%, O 39%"}, {"frequency_cm-1": 337, "symmetry": "B2g", "relative_intensity": null, "raman_active": true, "kinetic_energy": "Mn 57%, O 42%"}, {"frequency_cm-1": 356, "symmetry": "Ag", "relative_intensity": null, "raman_active": true, "kinetic_energy": "O 76%, Mn 24%"}, {"frequency_cm-1": 367, "symmetry": "Ag", "relative_intensity": null, "raman_active": true, "kinetic_energy": "O 96%"}, {"frequency_cm-1": 368, "symmetry": "B1g", "relative_intensity": null, "raman_active": true, "kinetic_energy": "O 80%, Mn 20%"}, {"frequency_cm-1": 383, "symmetry": "B2u (∥ b)", "relative_intensity": 6, "raman_active": false, "kinetic_energy": "O 92%"}, {"frequency_cm-1": 389, "symmetry": "B3u (∥ a)", "relative_intensity": 0, "raman_active": false, "kinetic_energy": "O 73%, Mn 26%"}, {"frequency_cm-1": 397, "symmetry": "Au", "relative_intensity": null, "raman_active": false, "kinetic_energy": "O 70%, Mn 30%", "motion": "stretches Mn–O"}, {"frequency_cm-1": 399, "symmetry": "B1u (∥ c)", "relative_intensity": 100, "raman_active": false, "kinetic_energy": "O 73%, Mn 27%", "motion": "stretches Mn–O"}, {"frequency_cm-1": 412, "symmetry": "B3g", "relative_intensity": null, "raman_active": true, "kinetic_energy": "O 97%", "motion": "stretches Mn–O"}, {"frequency_cm-1": 419, "symmetry": "Au", "relative_intensity": null, "raman_active": false, "kinetic_energy": "O 96%"}, {"frequency_cm-1": 421, "symmetry": "B2g", "relative_intensity": null, "raman_active": true, "kinetic_energy": "O 96%", "motion": "stretches Mn–O"}, {"frequency_cm-1": 422, "symmetry": "Ag", "relative_intensity": null, "raman_active": true, "kinetic_energy": "Mn 62%, O 38%"}, {"frequency_cm-1": 433, "symmetry": "B1g", "relative_intensity": null, "raman_active": true, "kinetic_energy": "Mn 53%, O 46%"}, {"frequency_cm-1": 438, "symmetry": "B2u (∥ b)", "relative_intensity": 12, "raman_active": false, "kinetic_energy": "O 84%, Mn 16%"}, {"frequency_cm-1": 439, "symmetry": "B3u (∥ a)", "relative_intensity": 5, "raman_active": false, "kinetic_energy": "O 88%", "motion": "stretches Mn–O"}, {"frequency_cm-1": 454, "symmetry": "B3g", "relative_intensity": null, "raman_active": true, "kinetic_energy": "O 64%, Mn 36%", "motion": "stretches Mn–O"}, {"frequency_cm-1": 454, "symmetry": "B2g", "relative_intensity": null, "raman_active": true, "kinetic_energy": "O 94%", "motion": "stretches Mn–O"}, {"frequency_cm-1": 459, "symmetry": "B2u (∥ b)", "relative_intensity": 54, "raman_active": false, "kinetic_energy": "O 76%, Mn 24%", "motion": "stretches Mn–O"}, {"frequency_cm-1": 461, "symmetry": "B1u (∥ c)", "relative_intensity": 24, "raman_active": false, "kinetic_energy": "O 94%"}, {"frequency_cm-1": 478, "symmetry": "B1g", "relative_intensity": null, "raman_active": true, "kinetic_energy": "O 87%"}, {"frequency_cm-1": 478, "symmetry": "B2g", "relative_intensity": null, "raman_active": true, "kinetic_energy": "O 72%, Mn 28%", "motion": "stretches Mn–O"}, {"frequency_cm-1": 482, "symmetry": "B3g", "relative_intensity": null, "raman_active": true, "kinetic_energy": "O 95%", "motion": "stretches Mn–O"}, {"frequency_cm-1": 486, "symmetry": "B3u (∥ a)", "relative_intensity": 9, "raman_active": false, "kinetic_energy": "O 87%", "motion": "stretches Mn–O"}, {"frequency_cm-1": 491, "symmetry": "B3u (∥ a)", "relative_intensity": 0, "raman_active": false, "kinetic_energy": "O 83%, Mn 17%"}, {"frequency_cm-1": 494, "symmetry": "B2g", "relative_intensity": null, "raman_active": true, "kinetic_energy": "O 93%", "motion": "stretches Mn–O"}, {"frequency_cm-1": 495, "symmetry": "B1u (∥ c)", "relative_intensity": 34, "raman_active": false, "kinetic_energy": "O 69%, Mn 31%", "motion": "stretches Mn–O"}, {"frequency_cm-1": 502, "symmetry": "Ag", "relative_intensity": null, "raman_active": true, "kinetic_energy": "O 90%"}, {"frequency_cm-1": 503, "symmetry": "Au", "relative_intensity": null, "raman_active": false, "kinetic_energy": "O 91%", "motion": "stretches Mn–O"}, {"frequency_cm-1": 507, "symmetry": "B2u (∥ b)", "relative_intensity": 28, "raman_active": false, "kinetic_energy": "O 86%", "motion": "stretches Mn–O"}, {"frequency_cm-1": 509, "symmetry": "B1g", "relative_intensity": null, "raman_active": true, "kinetic_energy": "O 99%", "motion": "stretches Mn–O"}, {"frequency_cm-1": 515, "symmetry": "B3g", "relative_intensity": null, "raman_active": true, "kinetic_energy": "O 95%", "motion": "stretches Mn–O"}, {"frequency_cm-1": 519, "symmetry": "Ag", "relative_intensity": null, "raman_active": true, "kinetic_energy": "O 81%, Mn 19%", "motion": "stretches Mn–O"}, {"frequency_cm-1": 528, "symmetry": "B2u (∥ b)", "relative_intensity": 38, "raman_active": false, "kinetic_energy": "O 80%, Mn 20%", "motion": "stretches Mn–O"}, {"frequency_cm-1": 542, "symmetry": "B1u (∥ c)", "relative_intensity": 1, "raman_active": false, "kinetic_energy": "O 97%", "motion": "stretches Mn–O"}, {"frequency_cm-1": 542, "symmetry": "B1g", "relative_intensity": null, "raman_active": true, "kinetic_energy": "O 73%, Mn 27%", "motion": "stretches Mn–O"}, {"frequency_cm-1": 548, "symmetry": "Au", "relative_intensity": null, "raman_active": false, "kinetic_energy": "O 77%, Mn 23%", "motion": "stretches Mn–O"}, {"frequency_cm-1": 548, "symmetry": "B3g", "relative_intensity": null, "raman_active": true, "kinetic_energy": "O 88%", "motion": "stretches Mn–O"}, {"frequency_cm-1": 565, "symmetry": "B2g", "relative_intensity": null, "raman_active": true, "kinetic_energy": "O 92%", "motion": "stretches Mn–O"}, {"frequency_cm-1": 572, "symmetry": "B3u (∥ a)", "relative_intensity": 23, "raman_active": false, "kinetic_energy": "O 72%, Mn 28%", "motion": "stretches Mn–O"}, {"frequency_cm-1": 589, "symmetry": "B1g", "relative_intensity": null, "raman_active": true, "kinetic_energy": "O 96%", "motion": "stretches Mn–O"}, {"frequency_cm-1": 590, "symmetry": "Ag", "relative_intensity": null, "raman_active": true, "kinetic_energy": "O 94%", "motion": "stretches Mn–O"}, {"frequency_cm-1": 597, "symmetry": "B3u (∥ a)", "relative_intensity": 6, "raman_active": false, "kinetic_energy": "O 91%", "motion": "stretches Mn–O"}, {"frequency_cm-1": 601, "symmetry": "B2u (∥ b)", "relative_intensity": 8, "raman_active": false, "kinetic_energy": "O 72%, Mn 28%", "motion": "stretches Mn–O"}, {"frequency_cm-1": 603, "symmetry": "B1u (∥ c)", "relative_intensity": 18, "raman_active": false, "kinetic_energy": "O 94%", "motion": "stretches Mn–O"}, {"frequency_cm-1": 606, "symmetry": "Ag", "relative_intensity": null, "raman_active": true, "kinetic_energy": "O 93%", "motion": "stretches Mn–O"}, {"frequency_cm-1": 612, "symmetry": "Au", "relative_intensity": null, "raman_active": false, "kinetic_energy": "O 96%", "motion": "stretches Mn–O"}, {"frequency_cm-1": 619, "symmetry": "B1g", "relative_intensity": null, "raman_active": true, "kinetic_energy": "O 97%", "motion": "stretches Mn–O"}, {"frequency_cm-1": 638, "symmetry": "B2u (∥ b)", "relative_intensity": 2, "raman_active": false, "kinetic_energy": "O 90%", "motion": "stretches Mn–O"}, {"frequency_cm-1": 647, "symmetry": "Ag", "relative_intensity": null, "raman_active": true, "kinetic_energy": "O 94%", "motion": "stretches Mn–O"}, {"frequency_cm-1": 654, "symmetry": "B3u (∥ a)", "relative_intensity": 0, "raman_active": false, "kinetic_energy": "O 81%, Mn 18%", "motion": "stretches Mn–O"}, {"frequency_cm-1": 665, "symmetry": "B1g", "relative_intensity": null, "raman_active": true, "kinetic_energy": "O 91%", "motion": "stretches Mn–O"}]}, "structure": {"cell": {"a": 7.562, "b": 8.555, "c": 5.785}, "sites": [["Bi", "4g", 0.158, 0.3348, 0], ["Mn", "4e", 0, 0, 0.259], ["Mn", "4h", 0.0927, 0.6503, 0.5], ["O", "4f", 0, 0.5, 0.2859], ["O", "4g", 0.1543, 0.0561, 0], ["O", "4h", 0.1448, 0.0727, 0.5], ["O", "8i", 0.1128, 0.8004, 0.2531]], "relaxed_in": "r²SCAN+U (U = 1.7 eV on Mn)", "starting_structure": "a measured one from the Crystallography Open Database"}, "ground_state": {"method": "r²SCAN+U", "program": "dft", "energy_above_hull_meV_per_atom": 0, "magnetic_order": "antiferromagnetic"}, "notes_on_the_results": {"notes": ["The field's k-mesh was a little too coarse. So HSE06's response is corrected by half of the change that PBEsol+U shows from that mesh to a converged one, since HSE06's electronic permittivity changed by about that share in our tests. Uncorrected, the mean electronic permittivity is 6.38. In our tests HSE06's electronic permittivity was 5% below the measured one in MnO, and 7 to 25% below PBEsol+U's in four oxides.", "The Born charges, as means over directions and each element's atoms, are 5.06 for Bi, 3.72 for Mn and −2.50 for O. A line's dipole needn't follow from the mean Born charges, since their principal values run from 1.99 to 5.65 for Mn and from −3.52 to −0.89 for O.", "The remaining notes are on the crystal's structure and ground state.", "An atom of Mn has a shortest bond of 1.88 Å, against 1.73 in the starting structure. So it may have ended in a higher spin state than the real crystal's, and then the structure, moments and gap aren't the real one's."]}, "run_times": {"this_property": ["r²SCAN+U finite-difference Γ-point phonons with their ground state (64 atoms, 24 k-points, spin-polarised): 3.6 h on 16 vCPUs (AMD EPYC).", "r²SCAN+U single point with Berry-phase polarisation, 57 runs (64 atoms, 40 k-points, spin-polarised): 6.4 to 42 min each on 16 vCPUs, summing to 16 h.", "HSE06 single point (64 atoms, 6 k-points, spin-polarised): 36 min on 16 vCPUs (Intel Xeon).", "HSE06 DFPT permittivity and Born charges with their ground state (64 atoms, 6 k-points, spin-polarised): 65 min on 32 vCPUs (AMD EPYC).", "PBEsol+U single point, 2 runs (64 atoms, 12 k-points, spin-polarised): 61 to 81 s each on 4 vCPUs (Intel Xeon).", "PBEsol+U single point (64 atoms, 60 k-points, spin-polarised): 1.8 min on 16 vCPUs (Intel Xeon).", "PBEsol+U search for the lowest filling of the orbitals (64 atoms, 4 k-points, spin-polarised, light settings): 61 s on 4 vCPUs (Intel Xeon).", "PBEsol+U single point with band energies, 2 runs (64 atoms, 60 k-points, spin-polarised): 3.9 min (bands at 80 k-points) and 5.5 min (bands at 81 k-points) on 16 vCPUs.", "PBEsol+U DFPT permittivity and Born charges with their ground state (64 atoms, 6 k-points, spin-polarised): 17 min on 16 vCPUs (Intel Xeon).", "PBEsol+U DFPT permittivity and Born charges with their ground state (64 atoms, 36 k-points, 192-point k-mesh for the field's response in a reduced basis, spin-polarised): 24 min on 32 vCPUs (AMD EPYC).", "Together these used 372 vCPU-hours."]}}